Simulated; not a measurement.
{"formula": "Co3Ga2Al", "space_group": "P4/mmm", "property": "electric field gradients and quadrupole couplings", "method": {"name": "r²SCAN", "program": "dft", "known_error": "In our tests on 74 crystals, none a known magnet or with a U, 83 quadrupole couplings lay typically 10% from the measured ones, but small ones can be far off, and in four salts with nearly degenerate d orbitals Fe's Mössbauer splittings were mostly 1.6 to 3 times too large."}, "notes": ["The gradients are for atoms at rest. Vzz is the tensor's principal value of largest size. A coupling is the size of eQVzz/h, for the isotope's tabulated quadrupole moment Q (Stone, IAEA, INDC(NDS)-0833, 2021). A site's number counts its element's sites in the structure's order.", "The gradients are those of the magnetic state, whose order, uneven filling of the orbitals or slight distortion can give a site a gradient or an asymmetry that the structure's symmetry forbids. Where it makes a site's atoms differ, the largest is given. An NQR line leaves out the hyperfine field of that order, which would split it.", "The remaining notes are on the crystal's structure and ground state.", "r²SCAN can give a metal moments that are too large, or that the real one lacks, and can choose the wrong order."], "caution": "Some of these results are doubtful; see the notes after them.", "values": {"sites": {"Co1": {"Vzz_1e21_V_per_m2": -1.46, "asymmetry": 0.0, "isotope": "59Co", "quadrupole_coupling_size_MHz": 14.9, "highest_NQR_line_MHz": 3.19}, "Co2": {"Vzz_1e21_V_per_m2": -1.18, "asymmetry": 0.0, "isotope": "59Co", "quadrupole_coupling_size_MHz": 11.9, "highest_NQR_line_MHz": 2.56}, "Ga": {"Vzz_1e21_V_per_m2": 0.12, "asymmetry": 0.0, "isotope": "69Ga", "quadrupole_coupling_size_MHz": 0.491, "highest_NQR_line_MHz": 0.245}, "Al": {"Vzz_1e21_V_per_m2": 0.58, "asymmetry": 0.0, "Vzz_axis": "along c", "isotope": "27Al", "quadrupole_coupling_size_MHz": 2.06, "highest_NQR_line_MHz": 0.618}}}, "structure": {"cell": {"a": 2.872, "c": 8.395}, "sites": [["Co", "1a", 0, 0, 0], ["Co", "2g", 0, 0, 0.3332], ["Ga", "2h", 0.5, 0.5, 0.168], ["Al", "1d", 0.5, 0.5, 0.5]], "relaxed_in": "r²SCAN", "starting_structure": "a calculated one from the Open Quantum Materials Database"}, "ground_state": {"method": "r²SCAN", "program": "dft", "energy_above_hull_meV_per_atom": 0, "magnetic_order": "antiferromagnetic"}, "notes_on_the_results": {"notes": ["By Löwdin's projections, Al's p orbital along the axis of Vzz holds 0.77 electrons, and the two across it 0.81 each on average. These counts move charge from anions to cations, so they compare only between sites with like neighbours, and to about 0.03 electron. In our tests an imbalance of under 0.2 electron followed the gradient poorly.", "At Co1, Co2 and Ga, a coarser mesh of k-points may change the gradient by up to a quarter, or by 0.04 × 10²¹ V/m² where it is small."]}, "run_times": {"this_property": ["r²SCAN single point with electric field gradients, 2 runs (12 atoms, spin-polarised): 26 s (576 k-points) and 54 s (1,452 k-points) on 16 vCPUs (AMD EPYC).", "r²SCAN single point (12 atoms, 576 k-points, spin-polarised): 33 s on 16 vCPUs (AMD EPYC).", "Together these used 30 vCPU-minutes."]}}